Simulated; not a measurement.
{"formula": "CuSiO3·H2O", "space_group": "R-3", "property": "the elastic constants, and the bulk, shear and Young's moduli, in a hybrid", "method": {"name": "small strains in a hybrid, starting from the crystal as relaxed in HSEsol", "program": "dft", "run_in": "HSEsol", "as_run": ["The DFT code strained the relaxed crystal in HSEsol. Its stresses aren't corrected for its coarse k-mesh, since we make no such correction for a magnetic insulator."], "in_general": "The crystal is strained slightly along each independent direction, in the hybrid that relaxed it and its own magnetic order. Each cell's atoms are relaxed on a coarse k-mesh, and r²SCAN's change of stress on a fine one corrects for that, except in a magnetic or correlated insulator, or where a strain nearly closes r²SCAN's gap. The moduli are Hill's means at 0 K. The DFT code relaxes the crystal and each strained cell's atoms, and gives the stresses. Our own scripts combine them and fit the constants."}, "notes": ["The DFT code strained the relaxed crystal in HSEsol. Its stresses aren't corrected for its coarse k-mesh, since we make no such correction for a magnetic insulator."], "structure": {"cell": {"a": 14.493, "c": 7.684}, "sites": [["Cu", "18f", 0.0015, 0.406, 0.434], ["H", "18f", 0.0299, 0.1527, 0.9583], ["H", "18f", 0.0602, 0.8852, 0.191], ["Si", "18f", 0.0402, 0.8237, 0.5419], ["O", "18f", 0.017, 0.7179, 0.4372], ["O", "18f", 0.0429, 0.8621, 0.0702], ["O", "18f", 0.066, 0.5586, 0.3823], ["O", "18f", 0.0727, 0.1803, 0.4144]], "relaxed_in": "HSEsol", "starting_structure": "a measured one from the Crystallography Open Database"}, "values": {"bulk_modulus_in_GPa": 103, "shear_modulus_in_GPa": 47, "Young's_modulus_in_GPa": 122}, "notes_on_the_results": {"notes": ["Elastic constants in GPa (atoms relaxed under strains of about 1%, x along a and y in the plane of a and b, averaged over magnetic domains): C₁₁ = 168, C₁₂ = 76.4, C₁₃ = 63.2, C₃₃ = 186, C₄₄ = 46.4, C₁₄ = 11.4, C₁₅ = 6.1.", "A polycrystal, by Hill's mean: bulk modulus 103 GPa, shear modulus 47.0 GPa, Young's modulus 122 GPa, Poisson's ratio 0.30."]}, "run_times": {"this_calculation": ["HSEsol relaxation in a fixed cell for the elastic constants, 10 runs (48 atoms, 18 k-points, spin-polarised): from 16 min (3 steps) to 94 min (9 steps) on 32 vCPUs, summing to 8.6 h.", "HSEsol relaxation in a fixed cell for the elastic constants, 3 runs (48 atoms, 18 k-points, spin-polarised): from 59 min (8 steps) to 2.2 h (11 steps) on 16 vCPUs, summing to 4.7 h.", "Together these used 350 vCPU-hours."]}}